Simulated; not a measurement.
{"formula": "CuAl2Si2O7F2", "space_group": "Pnma", "property": "orbital make-up of the electronic states", "method": {"name": "r²SCAN+U (U = 3 eV on Cu), with Löwdin's projections of the states", "program": "our DFT code", "known_error": "In our tests on eleven compounds of Cr to Ni, VASP's U, which acts on other orbitals than our DFT code's, gave the d states 1 to 9 points more of the valence edge, in one made the lowest empty state another band's, and moved the d states' centre up by up to 0.4 eV and the anion's p down by up to 0.6 in the five where those were compared, while another choice of orbitals often changes a share by 10 to 60% of itself."}, "notes": ["Our DFT code projects the states on free atoms' orbitals, made orthogonal by Löwdin's method, and our own script averages over energy, so counts and shares are approximate.", "A shell's centre is the mean energy of the middle 80% of its filled states, over all its element's atoms, and its marks are the means around their 10% and 90% points. Its count includes its share of the bonds, so a formally empty shell has one too.", "What a shell has below the lowest energy that is counted, as in the 2s bands of N, O and F, is left out, so its count can be short.", "Energies are from the valence-band top, and states are counted down to −12 eV. A shell may have gaps between its marks, so its centre is a mean and needn't be a level. Weight in a distant band can pull a mark far out, and the centre too.", "The U lowers the filled states of the shell that it acts on and raises the empty ones, so these figures depend on its size.", "The shares of the highest filled and the lowest empty state are means over any states that are degenerate with them. Those within 0.3 eV can differ, since a flatter band nearby can outweigh that state.", "The rest of the states lies in shells that aren't named, such as most elements' outer s, or in no orbital, as between the atoms. Most metals' empty p shells aren't projected on, so their neighbours' counts and shares take in part of that weight.", "The remaining notes are on the crystal's structure and ground state.", "In our tests on ten oxides and oxychlorides of divalent Cu, the gap in r²SCAN with a U missed measured ones by 0.4 eV on average, and was from 1.0 too narrow to 0.4 too wide.", "r²SCAN+U can choose the wrong magnetic order, or give one to a crystal that really has none."], "caution": "The crystal's structure or ground state is in some doubt; see the notes after the results.", "structure": {"cell": {"a": 8.867, "b": 14.062, "c": 4.756}, "sites": [["Cu", "4c", 0.1432, 0.25, 0.1346], ["Al", "8d", 0.1312, 0.0497, 0.0957], ["Si", "8d", 0.0618, 0.6463, 0.4043], ["O", "4c", 0.4753, 0.25, 0.7564], ["O", "8d", 0.0134, 0.5582, 0.1999], ["O", "8d", 0.0339, 0.1436, 0.3042], ["O", "8d", 0.2427, 0.6463, 0.4659], ["F", "8d", 0.2463, 0.5317, 0.8953]], "relaxed_in": "r²SCAN+U (U = 3 eV on Cu)", "starting_structure": "a calculated one from the Materials Project"}, "values": {"filled_shells": {"Cu 3d": {"electrons_per_atom": 9.2, "centre_eV": -2.86, "lower_mark_eV": -5.2, "upper_mark_eV": -0.9}, "Al 3p": {"electrons_per_atom": 0.6, "centre_eV": -4.8, "lower_mark_eV": -6.7, "upper_mark_eV": -2.3}, "Si 3p": {"electrons_per_atom": 0.9, "centre_eV": -4.64, "lower_mark_eV": -6.6, "upper_mark_eV": -2.0}, "O 2p": {"electrons_per_atom": 5.2, "centre_eV": -3.0, "lower_mark_eV": -6.4, "upper_mark_eV": -0.7}, "F 2p": {"electrons_per_atom": 5.7, "centre_eV": -4.07, "lower_mark_eV": -6.4, "upper_mark_eV": -2.0}}, "shares_within_0.3_eV_of_the_valence_band_top_percent": {"O 2p": 78, "Cu 3d": 16, "F 2p": 2, "Si 3p": 1, "the rest": 3}, "shares_within_0.3_eV_of_the_conduction_band_bottom_percent": {"Cu 3d": 68, "O 2p": 24, "Si 3p": 1, "the rest": 5}, "shares_of_the_highest_filled_state_percent": {"O 2p": 73, "Cu 3d": 20, "F 2p": 2, "Si 3p": 1, "the rest": 4}, "shares_of_the_lowest_empty_state_percent": {"Cu 3d": 69, "O 2p": 23, "Si 3p": 2, "the rest": 6}}, "ground_state": {"method": "r²SCAN+U", "program": "our DFT code", "energy_above_hull_meV_per_atom": 0, "magnetic_order": "antiferromagnetic"}, "notes_on_the_results": {"notes": ["The remaining notes are on the crystal's structure and ground state.", "The electrons with a U may settle in several states, and this is the lowest that a search found in this cell."]}, "run_times": {"this_property": ["Our DFT code, r²SCAN+U single point with density of states (56 atoms, 54 k-points, 336-point k-mesh for the density of states, spin-polarised): 10 min on 16 vCPUs (AMD EPYC)."]}}